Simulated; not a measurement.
{"formula": "MgZnSe2", "space_group": "Pmc2_1", "property": "infrared spectrum", "method": {"name": "r²SCAN+rVV10, from the harmonic vibrations at Γ and the Born charges, with the response to a field in r²SCAN", "program": "dft", "known_error": "In our tests of r²SCAN on 200 measured infrared and Raman lines of 41 crystals, half of the frequencies were within 1.6% and nine in ten within 7%, soft ones worst, but no intensity was compared with a measurement."}, "notes": ["By symmetry, the optical modes are 4A2, seen in Raman spectra alone; and 7A1 + 3B1 + 7B2, seen in both Raman and infrared spectra.", "Only a few kinds of bond are examined in naming a mode's motion, so it may also stretch others.", "The lines are at their harmonic, transverse frequencies. Stability away from Γ wasn't calculated. Intensities are areas, averaged over directions and for a mole of the formula as it's written. A relative one has the largest as 100, and is null where symmetry forbids the line. Brackets give the direction of the field that is absorbed. Only the main shares of the kinetic energy are given.", "The remaining notes are on the crystal's structure and ground state.", "The gap in r²SCAN+rVV10 is typically 20 to 30% too narrow, by our tests."], "caution": "Some of these results are doubtful; see the notes after them.", "values": {"infrared_active_lines": 17, "strongest_line_cm-1": 289, "its_intensity_km_per_mol": 167, "total_intensity_km_per_mol": 922, "highest_polar_longitudinal_frequency_cm-1": 336, "lines": [{"frequency_cm-1": 50, "symmetry": "A2", "relative_intensity": null, "raman_active": true, "kinetic_energy": "Zn 50%, Se 50%"}, {"frequency_cm-1": 55, "symmetry": "A1 (∥ c)", "relative_intensity": 0, "raman_active": true, "kinetic_energy": "Se 60%, Zn 30%"}, {"frequency_cm-1": 57, "symmetry": "A2", "relative_intensity": null, "raman_active": true, "kinetic_energy": "Se 76%, Mg 24%"}, {"frequency_cm-1": 73, "symmetry": "B1 (∥ a)", "relative_intensity": 0, "raman_active": true, "kinetic_energy": "Se 58%, Zn 27%"}, {"frequency_cm-1": 82, "symmetry": "B2 (∥ b)", "relative_intensity": 0, "raman_active": true, "kinetic_energy": "Se 57%, Zn 33%"}, {"frequency_cm-1": 98, "symmetry": "A1 (∥ c)", "relative_intensity": 1, "raman_active": true, "kinetic_energy": "Se 53%, Zn 32%"}, {"frequency_cm-1": 151, "symmetry": "B2 (∥ b)", "relative_intensity": 0, "raman_active": true, "kinetic_energy": "Se 76%, Zn 20%"}, {"frequency_cm-1": 174, "symmetry": "B2 (∥ b)", "relative_intensity": 1, "raman_active": true, "kinetic_energy": "Se 74%, Zn 21%"}, {"frequency_cm-1": 177, "symmetry": "A1 (∥ c)", "relative_intensity": 2, "raman_active": true, "kinetic_energy": "Se 91%"}, {"frequency_cm-1": 191, "symmetry": "A2", "relative_intensity": null, "raman_active": true, "kinetic_energy": "Se 51%, Zn 49%", "motion": "stretches Zn–Se"}, {"frequency_cm-1": 193, "symmetry": "B1 (∥ a)", "relative_intensity": 70, "raman_active": true, "kinetic_energy": "Se 54%, Zn 46%", "motion": "stretches Zn–Se"}, {"frequency_cm-1": 195, "symmetry": "A1 (∥ c)", "relative_intensity": 13, "raman_active": true, "kinetic_energy": "Zn 63%, Se 37%", "motion": "stretches Zn–Se"}, {"frequency_cm-1": 207, "symmetry": "B2 (∥ b)", "relative_intensity": 41, "raman_active": true, "kinetic_energy": "Se 55%, Zn 45%", "motion": "stretches Zn–Se"}, {"frequency_cm-1": 212, "symmetry": "B2 (∥ b)", "relative_intensity": 23, "raman_active": true, "kinetic_energy": "Zn 53%, Se 47%", "motion": "stretches Zn–Se"}, {"frequency_cm-1": 212, "symmetry": "A1 (∥ c)", "relative_intensity": 58, "raman_active": true, "kinetic_energy": "Se 59%, Zn 40%", "motion": "stretches Zn–Se"}, {"frequency_cm-1": 275, "symmetry": "A1 (∥ c)", "relative_intensity": 74, "raman_active": true, "kinetic_energy": "Mg 74%, Se 26%", "motion": "stretches Mg–Se"}, {"frequency_cm-1": 289, "symmetry": "A2", "relative_intensity": null, "raman_active": true, "kinetic_energy": "Mg 76%, Se 24%", "motion": "stretches Mg–Se"}, {"frequency_cm-1": 289, "symmetry": "B1 (∥ a)", "relative_intensity": 100, "raman_active": true, "kinetic_energy": "Mg 75%, Se 25%", "motion": "stretches Mg–Se"}, {"frequency_cm-1": 291, "symmetry": "B2 (∥ b)", "relative_intensity": 30, "raman_active": true, "kinetic_energy": "Mg 85%", "motion": "stretches Mg–Se"}, {"frequency_cm-1": 294, "symmetry": "A1 (∥ c)", "relative_intensity": 46, "raman_active": true, "kinetic_energy": "Mg 89%", "motion": "stretches Mg–Se"}, {"frequency_cm-1": 299, "symmetry": "B2 (∥ b)", "relative_intensity": 90, "raman_active": true, "kinetic_energy": "Mg 86%", "motion": "stretches Mg–Se"}]}, "structure": {"cell": {"a": 4.081, "b": 7.11, "c": 6.685}, "sites": [["Mg", "2a", 0, 0.1706, 0], ["Zn", "2b", 0.5, 0.3363, 0.4994], ["Se", "2a", 0, 0.1738, 0.3841], ["Se", "2b", 0.5, 0.3436, 0.8662]], "relaxed_in": "r²SCAN+rVV10", "starting_structure": "a calculated one from the Alexandria database"}, "ground_state": {"method": "r²SCAN+rVV10", "program": "dft", "energy_above_hull_meV_per_atom": 27, "magnetic_order": "none"}, "notes_on_the_results": {"notes": ["The second strongest line, at 299 cm⁻¹, is 90% as strong as the strongest, so a small error could make them change places.", "The Born charges, as means over directions and each element's atoms, are 1.93 for Mg, 2.00 for Zn and −1.97 for Se."]}, "run_times": {"this_property": ["r²SCAN+rVV10 finite-difference Γ-point phonons with their ground state (8 atoms, 90 k-points): 51 s on 16 vCPUs (AMD EPYC).", "r²SCAN DFPT permittivity and Born charges with their ground state (8 atoms, 90 k-points, further k-points of its own for the field's response): 32 s on 16 vCPUs (AMD EPYC).", "Together these used 22 vCPU-minutes."]}}